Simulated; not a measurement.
{"formula": "Cr3Rh3S8", "space_group": "P-1", "property": "altermagnetism and spin splitting", "method": {"name": "r²SCAN", "program": "dft", "known_error": "Its classing of a given order agreed with a second analysis for all 137 antiferromagnets in our tests, so it is as sure as the calculated order and structure."}, "notes": ["The remaining notes are on the crystal's structure and ground state.", "Without a U, r²SCAN can turn an insulating sulfide or selenide with moments into a metal, as r²SCAN did GaV₄S₈ in our tests, though most such metals had no gap in HSE06 either.", "r²SCAN can give a metal moments that are too large, or that the real one lacks, and can choose the wrong order."], "values": {"is_altermagnet": false, "largest_spin_moment_within_a_sphere_μB": 2.93}, "structure": {"cell": {"a": 6.064, "b": 6.431, "c": 6.871, "alpha": 105.16, "beta": 90.22, "gamma": 116.13}, "sites": [["Cr", "1a", 0, 0, 0], ["Cr", "2i", 0.2819, 0.5247, 0.6315], ["Rh", "1b", 0, 0, 0.5], ["Rh", "2i", 0.2813, 0.5281, 0.1377], ["S", "2i", 0.0249, 0.7328, 0.1818], ["S", "2i", 0.0244, 0.7349, 0.6852], ["S", "2i", 0.446, 0.244, 0.5574], ["S", "2i", 0.4525, 0.2519, 0.061]], "relaxed_in": "r²SCAN", "starting_structure": "a calculated one from the Materials Project"}, "ground_state": {"method": "r²SCAN", "program": "dft", "energy_above_hull_meV_per_atom": 58, "magnetic_order": "antiferromagnetic"}, "notes_on_the_results": {"notes": ["In the calculated order, spins are parallel out to 4.39 Å, and opposed in all of the Cr1–Cr2 pairs at 4.49 Å and in none at 4.51 Å. An element's sites are numbered as they come in the structure. The real crystal's pattern can be another.", "It isn't an altermagnet, since a translation takes one spin's atoms to the other's, which makes the two spins' bands the same at every k-point. None of the orders that were searched is one."]}}